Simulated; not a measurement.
{"formula": "Ba4SbP", "space_group": "C2/c", "property": "Bader charges", "method": {"name": "r²SCAN+rVV10, with Bader's analysis of the density", "program": "our DFT code", "known_error": "In our tests on over 100 crystals, our DFT code's and VASP's mean charges of an element differed by 0.01 e in the median, and by about 0.3 e at most, in perchlorates, where our DFT code's match a calculation with all the electrons."}, "notes": ["Sites are numbered by element in the order of the structure's list, and are given only where an element's atoms differ by 0.05 e or more.", "A Bader charge is not an oxidation state: in a salt it's usually smaller, and in an alloy it also counts how the atoms share the space.", "Our own script averages the atoms' charges, and gives any maximum of the density on a bond between two like atoms of a non-metal or metalloid to those atoms.", "Electrons between the atoms, as in an electride, count as an atom's unless the density has a maximum there.", "The values leave out spin–orbit coupling."], "structure": {"cell": {"a": 10.567, "b": 14.448, "c": 8.033, "beta": 125.79}, "sites": [["Ba", "8f", 0.1087, 0.17, 0.0849], ["Ba", "8f", 0.2142, 0.4391, 0.2808], ["Sb", "4e", 0, 0.6363, 0.25], ["P", "4e", 0, 0.9957, 0.25]], "relaxed_in": "r²SCAN+rVV10", "starting_structure": "a calculated one from the Alexandria database"}, "values": {"mean_charges_e": {"Ba": 0.97, "Sb": -1.97, "P": -1.88}, "charges_of_unlike_sites_e": {"Ba1": 1.05, "Ba2": 0.89}, "mean_basin_volumes_Å3": {"Ba": 37.9, "Sb": 58.6, "P": 37.6}, "electrons_outside_the_atoms_per_formula_unit": 0.03}, "ground_state": {"method": "r²SCAN+rVV10", "program": "our DFT code", "energy_above_hull_meV_per_atom": 61, "magnetic_order": "none"}, "notes_on_the_results": {"notes": ["The density has maxima away from the nuclei, whose 0.03 electrons per formula unit belong to no atom."]}, "run_times": {"this_property": ["Our DFT code, r²SCAN+rVV10 single point with Bader charges (12 atoms, 192 k-points): 17 s on 16 vCPUs (AMD EPYC)."]}}